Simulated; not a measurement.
{"material": "amorphous SiO₂/largely crystalline HfO₂ with an oxide layer of 75% Ge and 25% Al", "family": "dipole layers between amorphous silica and largely crystalline hafnia", "design": {"dopant": "Ge", "codopant": "Al", "share": 25}, "added_cations_1e14_per_cm2": {"Al": 1.81, "Ge": 5.44}, "method": "Learned potentials made this structure. NEP89 quenched the two films, and PET-MAD relaxed them, and then, with every mass set to 25 u, melted the middle of the stack at 5000 K, held it at 3200 K for 4.5 ps, cooled it to 1400 K in 9 ps and then to 100 K, and relaxed it. r²SCAN at 500 eV (PAW, Γ point, dipole correction) then relaxed it for up to 12 steps, towards 0.12 eV/Å. Atoms tagged 0 stayed where the potentials put them, and those tagged 2 moved as one body. The undoped stacks' and crystalline oxides' values were calculated beforehand in the DFT code, with the same PAW files. A threshold shift is the vacuum step of a blank, which is the same stack with a layer of HfO₂, less this stack's.", "check_against_measurements": "This method missed its check: for six elements, differences between mean shifts were 0.32 V off, where 0.25 was allowed and predicting no change gives 0.44. That supports a large change's direction, and not its size. The other quantities are unchecked. Measured with Al alone, in other stacks: +40 mV for each 10¹⁴/cm² (Suarez-Segovia et al., IEEE Electron Device Letters), and +0.12 V for 0.56 nm of its oxide (Zheng et al., IEEE Transactions on Electron Devices, 2022). No measured shift was compared for Ge.", "limits": "There is no silicon channel, gate metal or fixed charge, and the layer was put at the interface by hand. The potentials have no explicit long-range electrostatics. PET-MAD's energies favour large dipoles more than r²SCAN's do, so it probably exaggerates differences between layers. The slab's free faces can set its gap. The melt's height is fixed by an assumed volume for each oxide, which the added thickness mostly repeats.", "note": "This is one small glass. Its step scatters from glass to glass by 0.6 to 1.2 V, depending on the layer, so only the mean of many is a prediction. A state's shares are as the DFT code divides it among the atoms, and another division would give other shares.", "zero_of_the_shifts": "The blank only adds HfO₂ to HfO₂, which should shift nothing, yet its vacuum step lies 0.26 ± 0.05 V from that of the stack with no layer, for an unknown cause. So the zero of these shifts is unsure by about that much, and those from the blank were mostly more negative than the measured ones.", "threshold_shift_of_all_cells_V": {"mean": 0.017, "standard_error": 0.077, "cells": 126, "mean_from_the_stack_with_no_layer": 0.277}, "r2SCAN": {"vacuum_step_hafnia_less_silica_eV": -0.898, "slab_gap_eV": 3.475, "highest_filled_state_shares": {"O": 0.95, "Si": 0.0, "Hf": 0.05, "Ge": 0.0, "Al": 0.0}, "lowest_empty_state_shares": {"O": 0.6, "Si": 0.05, "Hf": 0.01, "Ge": 0.32, "Al": 0.01}, "threshold_shift_V": -1.105, "largest_force_left_eV_per_angstrom": 0.112, "dopants": {"Al": {"effective_coordination_number": 3.86, "oxygen_bond_angstrom": 1.775, "share_of_its_oxygens_on_Si": 0.5, "share_of_its_oxygens_on_Hf": 0.33}, "Ge": {"effective_coordination_number": 4.05, "oxygen_bond_angstrom": 1.77, "share_of_its_oxygens_on_Si": 0.44, "share_of_its_oxygens_on_Hf": 0.33}}, "Si_O_Si_bridges": 43, "oxygens_on_one_Si": 11, "O_O_bonds": 0}, "structure_from_the_learned_potentials": {"cell_angstrom": [10.5, 10.5, 30.0], "elements": "O O Si O Si Si Si O O O O Si O O O O O O O Si O Si O Si O Si Si O O Si O Si O O O O O Si O O Si O Si Si O O Si O O O O Si Si O O O Si O Si O O O O O O O O Si O Si Si O Hf O O Hf O Hf O O Hf O Hf O O O O O Hf Hf O O Hf O O O O Hf O O Hf O O O O O O O Hf Hf O O O O Hf O Hf O Hf Hf O O Hf Hf Hf O O Hf O O Hf O Hf O O O O Hf O Hf O O O O O Ge O O O Ge O Ge O O Ge Ge Al O O O O O O O Ge Al O", "tags": "01110001101101101001010101101101101111000100010111111011000110001001110122111111122221211221121121211211112212212122222112221121222221112211212111111111111111111111111", "positions_angstrom": [[1.367, 3.552, 9.439], [0.094, 5.633, 11.071], [6.947, 4.732, 9.986], [3.943, 5.06, 13.488], [2.68, 0.043, 7.644], [1.785, 3.06, 7.942], [7.221, 2.867, 6.327], [3.614, 0.413, 12.232], [10.458, 0.194, 11.94], [1.906, 1.447, 7.875], [5.776, 0.862, 10.964], [3.23, 9.326, 12.296], [5.672, 4.278, 9.031], [3.336, 0.509, 15.108], [0.876, 5.191, 16.985], [3.459, 10.0, 8.99], [2.957, 2.67, 13.649], [0.466, 3.497, 7.017], [2.461, 7.602, 8.969], [2.357, 1.734, 14.785], [6.526, 1.433, 5.926], [4.171, 9.604, 15.063], [8.234, 2.994, 7.68], [7.133, 10.493, 10.837], [9.153, 5.465, 6.95], [6.818, 5.667, 12.735], [6.082, 3.048, 14.506], [6.089, 9.77, 7.16], [8.349, 1.048, 10.757], [4.811, 1.539, 12.07], [8.081, 5.749, 9.268], [0.318, 9.263, 11.314], [10.221, 3.034, 11.214], [5.876, 3.805, 6.54], [0.869, 1.392, 14.195], [9.692, 8.106, 11.569], [6.241, 5.522, 11.225], [0.812, 4.148, 10.842], [10.291, 7.312, 8.263], [7.688, 7.738, 7.738], [4.943, 3.433, 7.851], [9.663, 10.08, 14.35], [8.811, 6.591, 8.07], [9.366, 3.856, 6.797], [3.839, 0.305, 6.496], [3.986, 8.507, 11.117], [5.399, 0.698, 6.892], [2.054, 4.322, 11.821], [8.42, 5.975, 12.561], [5.77, 9.677, 14.613], [3.922, 8.719, 16.357], [9.832, 6.586, 12.137], [8.75, 2.439, 11.458], [5.242, 8.067, 8.95], [7.716, 3.526, 10.817], [8.94, 1.948, 13.061], [3.756, 8.474, 9.521], [8.5, 3.417, 5.408], [6.584, 8.789, 8.327], [4.28, 2.997, 11.563], [0.973, 0.257, 17.06], [1.533, 9.385, 7.347], [3.312, 3.668, 7.64], [7.314, 9.8, 9.376], [5.662, 1.886, 13.424], [0.505, 9.265, 9.74], [5.182, 1.82, 8.083], [10.101, 0.831, 13.38], [6.732, 4.335, 13.683], [3.35, 3.849, 12.627], [1.046, 8.33, 8.526], [1.686, 8.913, 12.075], [8.401, 9.677, 23.058], [4.903, 0.612, 24.585], [8.372, 9.374, 20.971], [1.454, 0.21, 19.151], [10.054, 6.685, 18.929], [5.027, 5.399, 18.96], [5.318, 0.462, 17.062], [3.151, 4.356, 18.987], [10.144, 2.818, 20.484], [10.148, 5.545, 22.776], [1.397, 4.426, 23.062], [3.151, 0.289, 22.773], [3.149, 5.536, 22.767], [10.032, 1.496, 18.816], [10.151, 0.294, 22.765], [0.088, 7.056, 13.594], [1.293, 5.465, 19.177], [6.651, 7.012, 24.158], [1.399, 0.611, 24.586], [1.42, 9.42, 20.883], [4.792, 0.197, 19.067], [1.396, 3.053, 24.536], [4.651, 5.877, 16.881], [3.115, 1.476, 18.858], [4.896, 3.054, 24.54], [8.398, 5.534, 19.371], [3.149, 3.01, 22.58], [9.757, 2.692, 16.302], [6.657, 2.854, 20.433], [8.398, 5.864, 24.592], [7.124, 2.306, 15.547], [1.385, 4.175, 20.881], [1.407, 6.871, 20.672], [4.846, 9.374, 20.885], [10.15, 8.267, 22.579], [6.65, 8.266, 22.575], [6.579, 8.048, 20.428], [10.151, 7.015, 24.164], [4.9, 5.863, 24.581], [6.647, 9.564, 19.079], [10.151, 3.018, 22.578], [8.361, 4.189, 20.942], [3.151, 7.009, 24.155], [3.15, 8.262, 22.571], [10.152, 1.761, 24.16], [6.652, 0.293, 22.768], [6.651, 1.759, 24.163], [3.165, 2.856, 20.381], [6.957, 1.658, 18.659], [8.401, 0.611, 24.586], [1.4, 9.676, 23.057], [3.15, 1.759, 24.164], [10.145, 8.042, 20.473], [4.952, 4.163, 20.844], [8.4, 8.306, 24.531], [3.087, 8.068, 20.405], [4.899, 8.304, 24.529], [8.402, 3.053, 24.534], [4.9, 4.421, 23.061], [6.651, 5.54, 22.77], [8.4, 4.428, 23.063], [1.354, 1.671, 20.6], [6.694, 4.231, 18.911], [8.364, 6.906, 20.818], [1.402, 8.305, 24.53], [4.902, 9.675, 23.057], [4.994, 1.646, 20.494], [8.385, 0.138, 19.393], [1.402, 5.864, 24.587], [8.385, 1.638, 20.757], [6.645, 3.014, 22.583], [0.124, 7.717, 15.964], [3.567, 8.788, 13.766], [0.64, 3.698, 16.045], [10.076, 4.192, 19.032], [4.921, 3.606, 15.456], [2.664, 6.374, 15.474], [9.717, 8.364, 14.605], [4.772, 6.87, 20.345], [6.711, 8.604, 13.602], [6.766, 6.708, 18.848], [2.732, 6.94, 18.499], [6.826, 1.266, 16.903], [0.906, 6.231, 15.362], [3.44, 7.192, 16.919], [2.088, 2.73, 16.071], [10.095, 9.507, 19.091], [7.175, 9.442, 12.114], [3.137, 9.49, 18.951], [0.447, 4.694, 14.586], [8.038, 8.022, 14.619], [8.405, 0.317, 17.033], [10.008, 1.127, 17.048], [4.123, 5.139, 15.263], [6.057, 6.988, 13.347]]}, "structure_after_r2SCAN": {"cell_angstrom": [10.5, 10.5, 30.0], "elements": "O O Si O Si Si Si O O O O Si O O O O O O O Si O Si O Si O Si Si O O Si O Si O O O O O Si O O Si O Si Si O O Si O O O O Si Si O O O Si O Si O O O O O O O O Si O Si Si O Hf O O Hf O Hf O O Hf O Hf O O O O O Hf Hf O O Hf O O O O Hf O O Hf O O O O O O O Hf Hf O O O O Hf O Hf O Hf Hf O O Hf Hf Hf O O Hf O O Hf O Hf O O O O Hf O Hf O O O O O Ge O O O Ge O Ge O O Ge Ge Al O O O O O O O Ge Al O", "tags": "01110001101101101001010101101101101111000100010111111011000110001001110122111111122221211221121121211211112212212122222112221121222221112211212111111111111111111111111", "positions_angstrom": [[1.367, 3.552, 9.439], [-0.003, 5.618, 11.0], [6.922, 4.771, 9.982], [3.973, 5.043, 13.299], [2.68, 0.043, 7.644], [1.785, 3.06, 7.942], [7.221, 2.867, 6.327], [3.5, 0.43, 12.112], [10.32, 0.156, 11.856], [1.906, 1.447, 7.875], [5.689, 0.814, 10.868], [3.214, 9.332, 12.318], [5.672, 4.278, 9.031], [3.15, 0.49, 14.96], [0.574, 5.076, 16.722], [3.459, 10.0, 8.99], [2.902, 2.705, 13.547], [0.466, 3.497, 7.017], [2.461, 7.602, 8.969], [2.247, 1.746, 14.635], [6.526, 1.433, 5.926], [4.218, 9.735, 15.168], [8.234, 2.994, 7.68], [7.087, 10.511, 10.811], [9.153, 5.465, 6.95], [6.744, 5.703, 12.702], [5.945, 3.065, 14.365], [6.089, 9.77, 7.16], [8.253, 1.11, 10.687], [4.697, 1.529, 11.919], [8.081, 5.749, 9.268], [0.303, 9.235, 11.312], [10.169, 3.018, 11.172], [5.876, 3.805, 6.54], [0.793, 1.454, 13.965], [9.664, 8.084, 11.521], [6.187, 5.581, 11.182], [0.741, 4.149, 10.808], [10.291, 7.312, 8.263], [7.688, 7.738, 7.738], [4.943, 3.433, 7.851], [9.618, 10.109, 14.316], [8.811, 6.591, 8.07], [9.366, 3.856, 6.797], [3.839, 0.305, 6.496], [3.922, 8.489, 11.117], [5.399, 0.698, 6.892], [1.965, 4.385, 11.789], [8.351, 5.979, 12.527], [5.841, 9.742, 14.643], [3.787, 8.635, 16.258], [9.759, 6.568, 12.083], [8.682, 2.464, 11.422], [5.242, 8.067, 8.95], [7.666, 3.58, 10.829], [8.832, 1.939, 13.002], [3.756, 8.474, 9.521], [8.5, 3.417, 5.408], [6.584, 8.789, 8.327], [4.141, 2.968, 11.378], [0.627, 0.139, 16.786], [1.533, 9.385, 7.347], [3.312, 3.668, 7.64], [7.314, 9.8, 9.376], [5.553, 1.931, 13.251], [0.505, 9.265, 9.74], [5.182, 1.82, 8.083], [10.0, 0.827, 13.28], [6.666, 4.356, 13.629], [3.292, 3.845, 12.484], [1.046, 8.33, 8.526], [1.64, 8.94, 12.159], [7.981, 9.542, 22.747], [4.483, 0.478, 24.275], [7.953, 9.239, 20.648], [1.072, 0.073, 18.858], [9.66, 6.561, 18.633], [4.638, 5.277, 18.72], [4.943, 0.278, 16.635], [2.759, 4.222, 18.699], [9.732, 2.694, 20.168], [9.729, 5.41, 22.466], [0.977, 4.291, 22.751], [2.731, 0.154, 22.463], [2.73, 5.402, 22.457], [9.599, 1.387, 18.497], [9.731, 0.159, 22.455], [0.021, 7.033, 13.537], [0.91, 5.338, 18.89], [6.231, 6.878, 23.848], [0.979, 0.476, 24.276], [1.009, 9.283, 20.575], [4.41, 0.057, 18.81], [0.976, 2.918, 24.226], [4.394, 5.821, 16.674], [2.752, 1.338, 18.56], [4.476, 2.92, 24.23], [8.006, 5.408, 19.077], [2.729, 2.876, 22.269], [9.512, 2.545, 15.95], [6.25, 2.715, 20.133], [7.978, 5.73, 24.282], [6.932, 2.251, 15.392], [0.973, 4.037, 20.57], [1.01, 6.74, 20.376], [4.446, 9.267, 20.563], [9.73, 8.133, 22.269], [6.23, 8.131, 22.265], [6.191, 7.914, 20.131], [9.731, 6.88, 23.854], [4.48, 5.728, 24.271], [6.243, 9.41, 18.749], [9.731, 2.883, 22.268], [7.961, 4.048, 20.629], [2.731, 6.875, 23.844], [2.73, 8.127, 22.26], [9.732, 1.626, 23.849], [6.232, 0.159, 22.458], [6.231, 1.624, 23.853], [2.76, 2.721, 20.076], [6.439, 1.456, 18.328], [7.982, 0.476, 24.275], [0.98, 9.541, 22.747], [2.731, 1.625, 23.854], [9.748, 7.912, 20.165], [4.544, 4.022, 20.545], [7.98, 8.172, 24.221], [2.686, 7.932, 20.113], [4.48, 8.169, 24.219], [7.982, 2.918, 24.223], [4.48, 4.287, 22.75], [6.231, 5.406, 22.459], [7.981, 4.293, 22.753], [0.944, 1.542, 20.273], [6.296, 4.084, 18.621], [7.974, 6.77, 20.526], [0.982, 8.17, 24.22], [4.482, 9.541, 22.747], [4.597, 1.502, 20.22], [7.979, -0.004, 19.078], [0.982, 5.729, 24.277], [7.959, 1.502, 20.424], [6.225, 2.88, 22.272], [0.071, 7.645, 15.89], [3.734, 8.883, 13.748], [0.387, 3.58, 15.768], [9.685, 4.067, 18.717], [4.767, 3.573, 15.321], [2.463, 6.26, 15.227], [9.676, 8.39, 14.595], [4.382, 6.748, 20.102], [6.665, 8.638, 13.578], [6.369, 6.574, 18.586], [2.401, 6.805, 18.228], [6.488, 1.078, 16.576], [0.707, 6.127, 15.138], [3.17, 7.123, 16.686], [1.888, 2.709, 15.918], [9.694, 9.389, 18.788], [7.159, 9.488, 12.102], [2.738, 9.362, 18.667], [0.239, 4.599, 14.328], [8.011, 8.024, 14.557], [8.056, 0.165, 16.745], [9.656, 0.998, 16.749], [3.958, 5.092, 15.076], [6.011, 7.028, 13.318]]}, "run_times": ["melt and quench of 2 cells with the learned potential PET-MAD, 64 runs (167 atoms): 1,915 to 5,042 s each on 4 vCPUs (AMD EPYC, Intel Xeon).", "r²SCAN relaxation, 128 runs (167 atoms): 102 to 1,306 s each on 16 vCPUs (AMD EPYC, Intel Xeon).", "HSE06 single point, 4 runs (167 atoms): 376 to 426 s each on 16 vCPUs (AMD EPYC)."]}